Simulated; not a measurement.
{"formula": "Zr6O", "space_group": "P-31m", "property": "surface energy and work function", "of": {"face": "(0 0 0 1)", "termination": "half a plane of O, with 3 Zr at 1.31 Å beneath it as cut"}, "method": {"name": "r²SCAN on a slab", "program": "dft", "known_error": "In our r²SCAN tests, work functions were 0.2 eV too low on average and up to 0.7 (37 faces of 16 crystals), and five elements' mean surface energies within 21% of measurement; compounds' are untested."}, "notes": ["The surface stress is rough: in our test on one face of a metal, it went from 0.8 to 1.9 N/m with the mesh and the thickness.", "The cut leaves half of one plane on each side, and a face that ends in a whole plane can have very different values.", "The cut breaks 32.6 Zr–Zr (3.22 to 3.25 Å) and 10.9 Zr–O (2.28 Å) bonds per nm², for the two new faces together.", "The slab is bare and stoichiometric. A learned potential (PET-OMat) chose its cut and starting positions, from which r²SCAN relaxed it. A reconstruction may have been missed, and no other thickness was tried."], "caution": "The crystal's structure or ground state is in some doubt; see the notes after the results.", "structure": {"cell": {"a": 5.649, "c": 5.183}, "sites": [["Zr", "6k", 0.3303, 0, 0.2535], ["O", "1a", 0, 0, 0]], "relaxed_in": "r²SCAN", "starting_structure": "a calculated one, made by putting other elements into a structure from the Materials Project or the Crystallography Open Database and relaxing it with the learned potential PET-OMat", "slab": {"atoms": 42, "thickness_A": 15.6, "surface_cell": {"a": 5.65, "b": 9.78, "gamma": 90.0}}}, "values": {"surface_energy_J_per_m2": 1.66, "work_function_eV": 4.02, "tensile_surface_stress_averaged_over_directions_N_per_m": 1.0, "outer_atoms_move_out_from_slab_middle_A": {"O": -0.37}}, "ground_state": {"method": "r²SCAN", "program": "dft", "energy_above_hull_meV_per_atom": 15, "magnetic_order": "none"}, "notes_on_the_results": {"notes": ["Another cut of this face gives 1.67 J/m², as the mean of its two sides.", "The remaining notes are on the crystal's structure and ground state.", "The crystal lies 15 meV per atom above another structure of this formula, one built by analogy with a form of Ti₆O, in space group P-31c."]}, "run_times": {"this_property": ["The learned potential PET-OMat, first guess at the structure, which DFT may not use (7 atoms): 10 s on 4 vCPUs (AMD EPYC).", "The learned potential PET-OMat, screening and relaxations of candidate slabs, 3 runs (at most 112 atoms): from 39 s (1 face) to 3.3 min (13 faces) on 16 vCPUs (AMD EPYC), summing to 4.7 min.", "r²SCAN relaxation in a fixed cell, 2 runs (cell with vacuum): 28 s (35 atoms, 25 k-points, 5 steps) and 44 s (42 atoms, 28 k-points, 7 steps) on 16 vCPUs (AMD EPYC).", "r²SCAN relaxation in a fixed cell, 2 runs (21 atoms, 49 k-points, cell with vacuum): 1.7 min (5 steps) and 2.3 min (6 steps) on 4 vCPUs (Intel Xeon Platinum 8488C).", "r²SCAN single point, 8 runs: from 23 s (7 atoms, 1,300 k-points) to 3.9 min (42 atoms, 60 k-points, cell with vacuum) on 4 vCPUs, summing to 13 min.", "Together these used 2.7 vCPU-hours.", "These runs were for 4 cuts of its faces together."]}}